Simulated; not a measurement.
{"formula": "La3Pt2Si4", "space_group": "C2/m", "property": "electric field gradients and quadrupole couplings", "method": {"name": "r²SCAN", "program": "dft", "known_error": "These runs use's own PAW data, which differ from the ground state's."}, "notes": ["The gradients are for atoms at rest. Vzz is the tensor's principal value of largest size. A coupling is the size of eQVzz/h, for the isotope's tabulated quadrupole moment Q (Stone, IAEA, INDC(NDS)-0833, 2021). A site's number counts its element's sites in the structure's order.", "Spin–orbit coupling is left out, which can move the gradients at and beside Pt. In our tests it moved some heavy elements' by next to nothing, and Bi's in Bi₂Se₃ by over half.", "We haven't compared a gradient at Pt with measurement, so the known error doesn't cover it."], "caution": "Some of these results are doubtful; see the notes after them.", "values": {"sites": {"La1": {"Vzz_1e21_V_per_m2": -6.3, "asymmetry": 0.6, "isotope": "139La", "quadrupole_coupling_size_MHz": 31.4, "highest_NQR_line_MHz": 6.47}, "La2": {"Vzz_1e21_V_per_m2": -6.04, "asymmetry": 0.22, "isotope": "139La", "quadrupole_coupling_size_MHz": 30.1, "highest_NQR_line_MHz": 6.41}, "Pt": {"Vzz_1e21_V_per_m2": 33.2, "asymmetry": 0.02, "Vzz_axis": "at 88° to its shortest bond (to Si)"}, "Si1": {"Vzz_1e21_V_per_m2": -1.54, "asymmetry": 0.9}, "Si2": {"Vzz_1e21_V_per_m2": 3.45, "asymmetry": 0.23}}}, "structure": {"cell": {"a": 11.467, "b": 4.182, "c": 8.459, "beta": 98.58}, "sites": [["La", "2a", 0, 0, 0], ["La", "4i", 0.3345, 0, 0.3359], ["Pt", "4i", 0.3919, 0, 0.7225], ["Si", "4i", 0.0517, 0, 0.3854], ["Si", "4i", 0.2753, 0, 0.9352]], "relaxed_in": "r²SCAN", "starting_structure": "a calculated one from the Alexandria database"}, "ground_state": {"method": "r²SCAN", "program": "dft", "energy_above_hull_meV_per_atom": 19, "magnetic_order": "none"}, "notes_on_the_results": {"notes": ["By Löwdin's projections in the DFT code, Pt's d orbitals hold 8.97 electrons, and dxy + dx²−y² − (dxz + dyz)/2 − dz² is −0.12, with z along the axis of Vzz. These counts move charge from anions to cations, so they compare only between sites with like neighbours, and to about 0.03 electron. A positive imbalance makes Vzz more positive, but uneven p orbitals, which aren't counted, often outweigh it.", "The gradient at Pt is what is left of large parts that cancel.", "At La1, La2, Si1 and Si2, a coarser mesh of k-points may change the gradient by up to a quarter, or by 0.04 × 10²¹ V/m² where it is small.", "Where the asymmetry is near 1, Vzz's sign and axis say little."]}, "run_times": {"this_property": ["r²SCAN single point with electric field gradients (9 atoms, 2,160 k-points): 2.1 min on 16 vCPUs (Intel Xeon).", "r²SCAN single point with electric field gradients on a coarser k-mesh as a check (9 atoms, 960 k-points): 1.7 min on 4 vCPUs (Intel Xeon).", "r²SCAN single point (9 atoms, 480 k-points): 14 s on 16 vCPUs (AMD EPYC).", "Together these used 44 vCPU-minutes."]}}